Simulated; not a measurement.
{"formula": "Ni3Sb4O6F6", "space_group": "I-43m", "property": "a calculation that gave no result", "of": {"calculation": "quasi-harmonic phonons", "settings": {"functional": "r2SCAN+U", "axes": false}}, "method": {"name": "quasi-harmonic phonons, for the crystal as relaxed in r²SCAN+U (U = 2.4 eV on Ni)", "program": "dft"}, "notes": ["The remaining notes are on the crystal's structure and ground state.", "In our tests on oxides of divalent Mn or Ni, the gap in r²SCAN with a U was mostly too narrow, by up to 1.8 eV.", "r²SCAN+U can choose the wrong magnetic order, or give one to a crystal that really has none."], "structure": {"cell": {"a": 8.104}, "sites": [["Ni", "6b", 0, 0.5, 0.5], ["Sb", "8c", 0.1622, 0.1622, 0.1622], ["O", "12e", 0.251, 0, 0], ["F", "12d", 0.25, 0.5, 0]], "relaxed_in": "r²SCAN+U (U = 2.4 eV on Ni)", "starting_structure": "a measured one from the Crystallography Open Database"}, "ground_state": {"method": "r²SCAN+U", "program": "dft", "energy_above_hull_meV_per_atom": 0, "magnetic_order": "antiferromagnetic"}, "notes_on_the_results": {"notes": ["The expansion isn't settled, since at the volume that the crystal has at rest there is an imaginary mode of 9i cm⁻¹ at q = (1/2, 0, 0), which has 54% of its kinetic energy on F. The energy's lowest curvature along any of the modes is −0.008 eV/Å², which here the atoms' finite shifts or the k-points could feign, so whether the crystal is unstable isn't known. Wavevectors q are in the reciprocal axes of the conventional cell."]}, "run_times": {"this_calculation": ["The learned potential PET-OMat, relaxation, and quasi-harmonic phonons in supercells (19-atom unit cell): 83 s on 4 vCPUs (AMD EPYC).", "The learned potential PET-OMat, search for soft phonons and shears in small supercells, with nothing relaxed (38-atom unit cell, 3 irreducible q-points): 37 s on 4 vCPUs (AMD EPYC).", "The learned potential PET-MAD, search for soft phonons and shears in small supercells, with nothing relaxed (38-atom unit cell, 3 irreducible q-points): 48 s on 4 vCPUs (AMD EPYC).", "r²SCAN+U single point, 39 runs (spin-polarised): from 9 s (38 atoms, 54 k-points) to 2.6 min (76 atoms, 12 k-points) on 16 vCPUs, summing to 41 min.", "Together these used 11 vCPU-hours."]}}